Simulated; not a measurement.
{"formula": "K4LiPu3O8", "space_group": "C2/m", "property": "plasma frequency and Fermi velocity", "method": {"name": "r²SCAN+U (U = 1 eV on Pu)", "program": "The DFT code and BoltzTraP2 26.3.1", "known_error": "In our tests on 28 metals, its plasma frequencies missed the measured ones by 13% in the median and were mostly too high, most of all in the magnets Fe and FeSn, at 1.7 and 2.6 times the measured."}, "notes": ["The sums over the Fermi surface are at 300 K, without spin–orbit coupling. The plasma frequency is Drude's, unscreened. All electrons are taken to have one mean free path λ, which isn't calculated. Correlations that make electrons heavier are left out.", "In reality an actinide's 5f bands are much changed by spin–orbit coupling and by correlation, which are left out, so these figures are only a rough guide wherever those bands reach the Fermi level.", "These figures depend on the U, and this method can leave a real Mott insulator metallic.", "These are the figures of the magnetic order that is given, and can change much with that order.", "The remaining notes are on the crystal's structure and ground state.", "r²SCAN+U can choose the wrong magnetic order, or give one to a crystal that really has none.", "With a U, an order of the f orbitals can distort a crystal far more than it really does."], "caution": "Some of these results are doubtful; see the notes after them.", "structure": {"cell": {"a": 12.153, "b": 7.009, "c": 7.374, "beta": 123.27}, "sites": [["K", "2a", 0, 0, 0], ["K", "2b", 0, 0.5, 0], ["K", "4e", 0.25, 0.25, 0], ["Li", "2c", 0, 0, 0.5], ["Pu", "2d", 0, 0.5, 0.5], ["Pu", "4f", 0.25, 0.25, 0.5], ["O", "4i", 0.2399, 0, 0.6872], ["O", "4i", 0.2705, 0, 0.3063], ["O", "8j", 0.0232, 0.2714, 0.3121]], "relaxed_in": "r²SCAN+U (U = 1 eV on Pu)", "starting_structure": "a calculated one from the Alexandria database"}, "values": {"plasma_frequency_eV": 0.61, "rms_fermi_velocity_1e5_m_per_s": 1.1, "resistivity_times_mean_free_path_1e-16_ohm_m2": 159, "lowest_plasma_frequency_eV": 0.04, "highest_plasma_frequency_eV": 1.06, "resistivity_times_mean_free_path_along_best_axis_1e-16_ohm_m2": 53.7, "resistivity_times_mean_free_path_along_worst_axis_1e-16_ohm_m2": null, "spin_polarisation_of_current_percent": 100}, "ground_state": {"method": "r²SCAN+U", "program": "dft", "energy_above_hull_meV_per_atom": 48, "magnetic_order": "ferrimagnetic", "kind_of_order_is_decided_in_this_method": false}, "notes_on_the_results": {"notes": ["The plasma frequency is 1.06 eV along b, 0.06 at 8° from a and 0.04 at 8° from the normal to the ab plane, with a root mean square of 0.61.", "The resistivity times λ is 53.7 × 10⁻¹⁶ Ω m² along b, 5200 along a and 15000 normal to the ab plane, with a harmonic mean of 159. A product of over 999 isn't given as a value, since it is only rough, and the k-mesh's noise can make it far too low.", "The mean plasma frequency is 0.61 eV for the majority spin and 0.00 eV for the minority spin, which add in squares. In these sums the two spins have 0.20 and 0.00 states per eV and atom. With one relaxation time, the current's spin polarisation is 100%, in favour of the majority spin.", "These figures aren't quite converged: between the two densest k-meshes that were used, the lowest, the middle and the highest plasma frequency differ by 0.00, 0.00 and 0.04 eV, and their root mean square by 4%.", "A plasma frequency under 0.2 eV may be mostly the k-mesh's noise.", "A check of the slopes at some points suggests that the interpolation makes the plasma frequency about 5% too low.", "Its free electrons move almost only along one direction. Such a metal often opens a gap by a Peierls distortion, which needs a larger cell or less symmetry than the relaxation allows.", "The remaining notes are on the crystal's structure and ground state.", "The crystal's structure is within 0.1 Å of space group R-3m.", "The crystal's relaxation began in space group R-3m with 16 atoms in the primitive cell, and didn't keep that symmetry.", "The ground state's moments on plutonium are the spins alone, without the orbital moments that spin–orbit coupling brings. The real moments on plutonium, and their order, may be quite different, or they may vanish.", "The magnetic order is undecided, since the lowest states are too close to rank with confidence.", "Against the structure on which the magnetic orders were first compared, the lowest one's relaxation shifts atoms by up to 0.05 Å.", "The ground state's Fermi level lies about 0.2 eV above a gap of about 0.8 eV, with 1 electron between them for every 16 atoms.", "The crystal comes out as a metal with its U, which suits insulators: a U favours moments, and an order of charges or orbitals that would open a gap can be missed."]}, "run_times": {"this_property": ["r²SCAN+U single point with band energies, 46 runs (16 atoms, 1,024 k-points, spin-polarised): from 1.9 min (bands at 320 k-points) to 24 min (bands at 548 k-points) on 16 vCPUs, summing to 5.0 h.", "BoltzTraP2, band interpolation and Boltzmann transport, 4 runs (16 atoms, 3 bands): from 4 s (86 irreducible k-points) to 21 s (1,720 irreducible k-points) on 4 vCPUs, summing to 35 s.", "BoltzTraP2, band interpolation and Boltzmann transport, 2 runs (16 atoms, 3 bands): 53 s (4,928 irreducible k-points) and 13 min (15,220 irreducible k-points) on 32 vCPUs.", "Together these used 87 vCPU-hours."]}}